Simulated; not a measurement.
{"formula": "SrPtAs2", "space_group": "P2/m", "property": "Bader charges", "method": {"name": "r²SCAN, with Bader's analysis of the density", "program": "our DFT code", "known_error": "In our tests on over 100 crystals, our DFT code's and VASP's mean charges of an element differed by 0.01 e in the median, and by about 0.3 e at most, in perchlorates, where our DFT code's match a calculation with all the electrons."}, "notes": ["A Bader charge is not an oxidation state: in a salt it's usually smaller, and in an alloy it also counts how the atoms share the space.", "Our own script averages the atoms' charges, and gives any maximum of the density on a bond between two like atoms of a non-metal or metalloid to those atoms.", "Electrons between the atoms, as in an electride, count as an atom's unless the density has a maximum there.", "The values leave out spin–orbit coupling."], "values": {"mean_charges_e": {"Sr": 1.45, "Pt": -0.67, "As": -0.39}, "mean_basin_volumes_Å3": {"Sr": 19.1, "Pt": 26.0, "As": 24.8}}, "structure": {"cell": {"a": 4.805, "b": 4.03, "c": 4.965, "beta": 100.33}, "sites": [["Sr", "1a", 0, 0, 0], ["Pt", "1g", 0.5, 0, 0.5], ["As", "2n", 0.2501, 0.5, 0.6357]], "relaxed_in": "r²SCAN", "starting_structure": "a calculated one from the Alexandria database"}, "ground_state": {"method": "r²SCAN", "program": "our DFT code", "energy_above_hull_meV_per_atom": 46, "magnetic_order": "none"}, "run_times": {"this_property": ["Our DFT code, r²SCAN single point with Bader charges (4 atoms, 2,240 k-points): 15 s on 16 vCPUs (AMD EPYC)."]}}